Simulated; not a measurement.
{"formula": "RbGaH2AsO4F3", "space_group": "C2/c", "property": "effective masses", "method": {"name": "r²SCAN without spin–orbit coupling or phonons, as the bare bands' conductivity masses, averaged over each edge's carriers at 300 K", "program": "The DFT code and BoltzTraP2 26.3.1", "known_error": "We have no test on bands as narrow as its holes', whose masses depend strongly on the functional, and whose real carriers often hop as small polarons, while in our tests the electrons' masses of 12 semiconductors were 8% off HSE06's."}, "notes": ["A carrier's mass is the harmonic mean over directions.", "The distance to the next band is the least at one k-point, among the states within 0.1 eV of the edge.", "Coordinates of k are in the reciprocal axes of the conventional cell.", "The remaining notes are on the crystal's structure and ground state.", "The gap in r²SCAN is typically 20 to 30% too narrow, by our tests."], "structure": {"cell": {"a": 11.887, "b": 8.628, "c": 7.281, "beta": 120.76}, "sites": [["Rb", "4c", 0.25, 0.25, 0], ["Ga", "4a", 0, 0, 0], ["H", "8f", 0.2014, 0.4123, 0.4188], ["As", "4e", 0, 0.3022, 0.25], ["O", "8f", 0.0645, 0.2001, 0.132], ["O", "8f", 0.1214, 0.4236, 0.4286], ["F", "4e", 0, 0.9173, 0.25], ["F", "8f", 0.1735, 0.0661, 0.6095]], "relaxed_in": "r²SCAN", "starting_structure": "a calculated one from the Materials Cloud three-dimensional crystals database, as copied in the data set Massive Atomic Diversity"}, "values": {"electron_mass_mₑ": 0.56, "electron_masses_by_direction_mₑ": {"at 18° from a": 0.53, "along b": 0.56, "at 18° from the normal to the ab plane": 0.6}, "electron_density_of_states_mass_mₑ": 0.55, "effective_density_of_conduction_states_at_300_K_per_cm3": 1e+19, "conduction_bottom_at": "Γ", "distance_to_the_next_conduction_band_eV": 1.66, "hole_mass_mₑ": 14, "hole_masses_by_direction_mₑ": {"at 6° from a": 11, "along b": 15, "at 6° from the normal to the ab plane": 18}, "hole_density_of_states_mass_mₑ": 14, "effective_density_of_valence_states_at_300_K_per_cm3": 1.3e+21, "valence_top_at": "zone-boundary point k = (0.5, 0.5, 0)", "distance_to_the_next_valence_band_eV": 0.0}, "ground_state": {"method": "r²SCAN", "program": "dft", "energy_above_hull_meV_per_atom": 0, "magnetic_order": "none"}, "run_times": {"this_property": ["r²SCAN single point with band energies, 5 runs (24 atoms, 36 k-points): from 10 s (bands at 55 k-points) to 21 s (bands at 320 k-points) on 16 vCPUs (AMD EPYC), summing to 79 s.", "BoltzTraP2, band interpolation and Boltzmann transport (24 atoms, 7 bands, 435 irreducible k-points): 4 s on 4 vCPUs (AMD EPYC).", "Together these used 21 vCPU-minutes."]}}